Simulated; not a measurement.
{"formula": "CoIrAl2", "space_group": "P4/mmm", "property": "Bader charges", "method": {"name": "r²SCAN, with Bader's analysis of the density", "program": "our DFT code", "known_error": "In our tests on over 100 crystals, our DFT code's and VASP's mean charges of an element differed by 0.01 e in the median, and by about 0.3 e at most, in perchlorates, where our DFT code's match a calculation with all the electrons."}, "notes": ["A Bader charge is not an oxidation state: in a salt it's usually smaller, and in an alloy it also counts how the atoms share the space.", "Our own script averages the atoms' charges, and gives any maximum of the density on a bond between two like atoms of a non-metal or metalloid to those atoms.", "Electrons between the atoms, as in an electride, count as an atom's unless the density has a maximum there.", "The values leave out spin–orbit coupling.", "The remaining notes are on the crystal's structure and ground state.", "r²SCAN puts the magnetic metals Cr, Fe and Co too low in energy beside many of their compounds, so one that has been made can seem unstable, most of all where that element is among its competing phases.", "r²SCAN can give a metal moments that are too large, or that the real one lacks, and can choose the wrong order."], "structure": {"cell": {"a": 4.169, "c": 2.911}, "sites": [["Co", "1a", 0, 0, 0], ["Ir", "1c", 0.5, 0.5, 0], ["Al", "2e", 0, 0.5, 0.5]], "relaxed_in": "r²SCAN", "starting_structure": "a calculated one from the Open Quantum Materials Database"}, "values": {"mean_charges_e": {"Co": -1.22, "Ir": -3.08, "Al": 2.15}, "mean_basin_volumes_Å3": {"Co": 16.1, "Ir": 25.1, "Al": 4.7}}, "ground_state": {"method": "r²SCAN", "program": "our DFT code", "energy_above_hull_meV_per_atom": 31, "magnetic_order": "antiferromagnetic"}, "notes_on_the_results": {"notes": ["The remaining notes are on the crystal's structure and ground state.", "The crystal lies 31 meV per atom above another structure of this formula, one from the Materials Project in space group Fm-3m."]}, "run_times": {"this_property": ["Our DFT code, r²SCAN single point with Bader charges (8 atoms, 864 k-points, spin-polarised): 47 s on 4 vCPUs (Intel Xeon)."]}}